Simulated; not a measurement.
{"formula": "Co8N", "space_group": "Fm-3m", "property": "electric field gradients and quadrupole couplings", "method": {"name": "r²SCAN", "program": "dft", "known_error": "In our tests on 74 crystals, none a known magnet or with a U, 83 quadrupole couplings lay typically 10% from the measured ones, but small ones can be far off, and in four salts with nearly degenerate d orbitals Fe's Mössbauer splittings were mostly 1.6 to 3 times too large."}, "notes": ["The gradients are for atoms at rest. Vzz is the tensor's principal value of largest size. A coupling is the size of eQVzz/h, for the isotope's tabulated quadrupole moment Q (Stone, IAEA, INDC(NDS)-0833, 2021). A site's number counts its element's sites in the structure's order.", "The gradients are those of the magnetic state, whose order, uneven filling of the orbitals or slight distortion can give a site a gradient or an asymmetry that the structure's symmetry forbids. Where it makes a site's atoms differ, the largest is given. An NQR line leaves out the hyperfine field of that order, which would split it.", "The remaining notes are on the crystal's structure and ground state.", "r²SCAN can give a metal moments that are too large, or that the real one lacks, and can choose the wrong order.", "r²SCAN puts the magnetic metals Cr, Fe and Co too low in energy beside many of their compounds, so this crystal's energy above the hull may be too high."], "values": {"sites": {"Co1": {"Vzz_1e21_V_per_m2": 0.0}, "Co2": {"Vzz_1e21_V_per_m2": -2.02, "asymmetry": 0.0, "Vzz_axis": "along ⟨100⟩ (towards a neighbouring N)", "isotope": "59Co", "quadrupole_coupling_size_MHz": 20.5, "highest_NQR_line_MHz": 4.4}, "N": {"Vzz_1e21_V_per_m2": 0.0}}}, "structure": {"cell": {"a": 7.171}, "sites": [["Co", "8c", 0.25, 0.25, 0.25], ["Co", "24e", 0.2617, 0, 0], ["N", "4a", 0, 0, 0]], "relaxed_in": "r²SCAN", "starting_structure": "a calculated one from the Open Quantum Materials Database"}, "ground_state": {"method": "r²SCAN", "program": "dft", "energy_above_hull_meV_per_atom": 86, "magnetic_order": "ferromagnetic"}, "notes_on_the_results": {"notes": ["By Löwdin's projections, Co2's d orbitals hold 7.78 electrons, and dxy + dx²−y² − (dxz + dyz)/2 − dz² is +0.16, with z along the axis of Vzz. These counts move charge from anions to cations, so they compare only between sites with like neighbours, and to about 0.03 electron. A positive imbalance makes Vzz more positive, but uneven p orbitals, which aren't counted, often outweigh it."]}, "run_times": {"this_property": ["r²SCAN single point with electric field gradients (9 atoms, 16×16×16 k-mesh, spin-polarised): 40 s on 16 vCPUs (AMD EPYC).", "r²SCAN single point with electric field gradients (9 atoms, 2,000 k-points, spin-polarised): 67 s on 4 vCPUs (AMD EPYC).", "r²SCAN single point (9 atoms, 1,024 k-points, spin-polarised): 44 s on 4 vCPUs (AMD EPYC).", "Together these used 18 vCPU-minutes."]}}